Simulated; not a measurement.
{"formula": "YBiOSe2", "space_group": "P4/nmm", "property": "relaxed structure and formation energy", "method": {"name": "r²SCAN+rVV10", "program": "dft", "known_error": "On layered crystals in our tests, it missed measured formation enthalpies by 0.08 eV per atom and volumes by 1.9% on average. Its competing phases and elements may have used one too. Put on one zero, their energies agreed within 0.13 meV per atom in nine of ten, but about one magnetic run in fifty ended in another state."}, "notes": ["A learned potential took the relaxation's first steps, and DFT finished it. No distortion of lower symmetry was looked for, except any that an order of spins or orbitals brings, so the crystal may be unstable against one.", "The values with spin–orbit coupling rest on a further run, with no atom moved. All the others leave it out. In our tests on four compounds of Pb, formation energies lay 0.12 eV per atom below measured enthalpies on average without the coupling, and 0.03 below with it.", "The hull is built from a list of measured and predicted phases of these elements, in the same method. Most of those were relaxed by a learned potential and then loosely by DFT, which in a few left the potential's cell as it was.", "In our tests the cohesive energies of 22 transition metals missed by 0.4 eV per atom on average, and a compound carries its elements' errors in proportion.", "Without spin–orbit coupling, which lowers free atoms of Tl, Pb, Bi and Po, the cohesive energy is too high.", "A label such as Se1 counts that element's sites, in the structure's order.", "Our list of phases has no other structure of this formula, so none was compared.", "Its two gaps alone don't show whether spin–orbit coupling has inverted the bands.", "Without spin–orbit coupling, the gap in r²SCAN+rVV10 of a compound of Pb, Bi or Po can be far wider than the real one, as it is in PbTe and Bi₂Te₃.", "With spin–orbit coupling a gap in r²SCAN+rVV10 is usually too narrow, unless the bands are inverted, so it needn't be nearer the real one than the gap without."], "values": {"formation_energy_eV_per_atom": -1.898, "energy_above_hull_meV_per_atom": 56, "cohesive_energy_eV_per_atom": 4.93, "band_gap_eV": 0.87, "gap_is_direct": false, "least_direct_gap_eV": 0.89, "density_g_per_cm3": 6.71, "volume_Å3_per_atom": 23.34, "magnetic_order": "none", "formation_energy_with_spin_orbit_eV_per_atom": -1.851, "band_gap_with_spin_orbit_eV": 0.31, "least_direct_gap_with_spin_orbit_eV": 0.32, "dimensions_of_bonding": 2, "is_polar": false, "nearest_neighbours_Å": {"Y–O": 2.27, "Bi–Se": 2.64}, "neighbours": {"Y": "4 O at 2.27 Å and 4 Se at 3.22 Å [1 more Se at 3.70 Å]", "Bi": "6 Se (1 at 2.64, 4 at 2.89 and 1 at 3.50 Å) [BiSe₅ square pyramid]", "O": "4 Y at 2.27 Å", "Se1": "5 Bi (4 at 2.89 and 1 at 3.50 Å)", "Se2": "1 Bi at 2.64 Å and 4 Y at 3.22 Å"}, "shortest_distances_of_other_pairs_Å": {"Y–Y": 3.55, "Bi–Bi": 3.99}, "lowest_mixture_of_other_formulas": [{"formula": "Bi2Se3", "space_group": "R-3m", "share_of_atoms": 0.5, "formation_energy_eV_per_atom": -0.439, "structure_is_from": "the Materials Project"}, {"formula": "Y2O2Se", "space_group": "P-3m1", "share_of_atoms": 0.5, "formation_energy_eV_per_atom": -3.469, "structure_is_from": "the Materials Project"}], "energy_above_that_mixture_meV_per_atom": 56}, "structure": {"origin_choice": 2, "cell": {"a": 3.99, "c": 14.658}, "sites": [["Y", "2c", 0.25, 0.25, 0.0733], ["Bi", "2c", 0.25, 0.25, 0.6404], ["O", "2a", 0.75, 0.25, 0], ["Se", "2c", 0.25, 0.25, 0.4014], ["Se", "2c", 0.25, 0.25, 0.8208]], "relaxed_in": "r²SCAN+rVV10", "before_relaxation": {"source": "a calculated one from the Alexandria database", "space_group": "P4/nmm", "origin_choice": 2, "cell": {"a": 4.02, "c": 15.031}, "sites": [["Y", "2c", 0.25, 0.25, 0.0725], ["Bi", "2c", 0.25, 0.25, 0.6434], ["O", "2a", 0.75, 0.25, 0], ["Se", "2c", 0.25, 0.25, 0.4028], ["Se", "2c", 0.25, 0.25, 0.8217]]}}, "notes_on_the_results": {"notes": ["Through its 4 O and 4 Se, Y shares faces with 4 Y, edges with 4 Y, and corners with 4 Y and 4 Bi. Through its 6 Se, Bi shares edges with 8 Bi, and corners with 4 Y and 4 Bi (Bi–Se–Bi 155°).", "The strongest bonds, judged by their lengths, form layers, and the shortest contact between those is Bi–Se at 3.50 Å.", "The formation energy is relative to hcp Y (ferromagnetic in r²SCAN+rVV10, unlike the real metal; the moments lower that metal by about 40 meV per Y atom), rhombohedral Bi, O₂ molecules and trigonal Se.", "No moments survive from a start with parallel spins.", "The band gap is indirect, from a point near k = (0.46, 0, 0.5) to a point near k = (0.45, 0, 0). At their nearest, the two edges' k-points lie 0.22 Å⁻¹ apart. The least direct gap lies at a point near k = (0.45, 0, 0). Here k is in the reciprocal axes of the conventional cell."]}, "run_times": {"relaxation_and_ground_state": ["The learned potential PET-MAD, first guess at the structure, which DFT may not use (10 atoms): 11 s on 4 vCPUs (AMD EPYC).", "r²SCAN+rVV10 single point, 2 runs (10 atoms): 8 s (50 k-points) and 12 s (36 k-points, spin-polarised) on 4 vCPUs (AMD EPYC).", "r²SCAN+rVV10 relaxation (10 atoms, 36 k-points, 7 steps): 17 s on 4 vCPUs (AMD EPYC).", "r²SCAN+rVV10 relaxation (10 atoms, 196 k-points, 4 steps): 9 s on 16 vCPUs (AMD EPYC).", "r²SCAN+rVV10 single point with band energies (10 atoms, 128 k-points, bands at 80 k-points): 9 s on 16 vCPUs (AMD EPYC).", "r²SCAN+rVV10 single point with band energies, 3 runs (10 atoms, 128 k-points): from 11 s (bands at 8 k-points) to 16 s (bands at 30 k-points) on 4 vCPUs (AMD EPYC), summing to 41 s.", "r²SCAN+rVV10+SOC single point with band energies, 2 runs (10 atoms, 50 k-points): 12 s (bands at 15 k-points) and 17 s (with a search for the band edges over many further k-points) on 16 vCPUs (AMD EPYC).", "Together these used 18 vCPU-minutes."]}}